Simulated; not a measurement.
{"formula": "Y2Si3O3N4", "space_group": "P-42_1m", "property": "orbital make-up of the electronic states", "method": {"name": "r²SCAN, with Löwdin's projections of the states", "program": "our DFT code", "known_error": "In our tests on 61 crystals, our DFT code and VASP agreed within 0.05 eV on a centre and 1 point on a share nine times in ten, but another choice of orbitals often changes a share by 10 to 60% of itself, and typically moves a centre by 0.1 eV, or by 0.3 for an early metal's d and 0.7 for a metal's p."}, "notes": ["Our DFT code projects the states on free atoms' orbitals, made orthogonal by Löwdin's method, and our own script averages over energy, so counts and shares are approximate.", "A shell's centre is the mean energy of the middle 80% of its filled states, over all its element's atoms, and its marks are the means around their 10% and 90% points. Its count includes its share of the bonds, so a formally empty shell has one too.", "What a shell has below the lowest energy that is counted, as in the 2s bands of N, O and F, is left out, so its count can be short.", "Energies are from the valence-band top, and states are counted down to −12 eV. A shell may have gaps between its marks, so its centre is a mean and needn't be a level. Weight in a distant band can pull a mark far out, and the centre too.", "The shares of the highest filled and the lowest empty state are means over any states that are degenerate with them. Those within 0.3 eV can differ, since a flatter band nearby can outweigh that state.", "The rest of the states lies in shells that aren't named, such as most elements' outer s, or in no orbital, as between the atoms. At the lowest empty state it is so large that the named shells are a poor description. Most metals' empty p shells aren't projected on, so their neighbours' counts and shares take in part of that weight.", "The d shell of Y is wide enough to take in part of the neighbours' states, so its weight in the filled states can be too high.", "The remaining notes are on the crystal's structure and ground state.", "The gap in r²SCAN is typically 20 to 30% too narrow, by our tests."], "structure": {"cell": {"a": 7.591, "c": 4.903}, "sites": [["Y", "4e", 0.1702, 0.6702, 0.4965], ["Si", "2a", 0, 0, 0], ["Si", "4e", 0.3551, 0.8551, 0.0549], ["O", "2c", 0, 0.5, 0.8165], ["O", "4e", 0.3688, 0.8688, 0.7218], ["N", "8f", 0.0766, 0.1677, 0.7928]], "relaxed_in": "r²SCAN", "starting_structure": "a calculated one from the Materials Project"}, "values": {"filled_shells": {"Y 4d": {"electrons_per_atom": 1.2, "centre_eV": -3.25, "lower_mark_eV": -6.3, "upper_mark_eV": -0.9}, "Si 3p": {"electrons_per_atom": 1.0, "centre_eV": -4.79, "lower_mark_eV": -7.5, "upper_mark_eV": -2.3}, "O 2p": {"electrons_per_atom": 5.0, "centre_eV": -4.63, "lower_mark_eV": -7.5, "upper_mark_eV": -2.4}, "N 2p": {"electrons_per_atom": 4.5, "centre_eV": -2.51, "lower_mark_eV": -5.9, "upper_mark_eV": -0.7}}, "shares_within_0.3_eV_of_the_valence_band_top_percent": {"N 2p": 88, "Y 4d": 4, "O 2p": 3, "Si 3p": 1, "the rest": 4}, "shares_within_0.3_eV_of_the_conduction_band_bottom_percent": {"Y 4d": 55, "O 2p": 5, "N 2p": 4, "Si 3p": 3, "the rest": 33}, "shares_of_the_highest_filled_state_percent": {"N 2p": 95, "Y 4d": 1, "the rest": 4}, "shares_of_the_lowest_empty_state_percent": {"Y 4d": 50, "O 2p": 5, "N 2p": 3, "Si 3p": 3, "the rest": 40}}, "ground_state": {"method": "r²SCAN", "program": "our DFT code", "energy_above_hull_meV_per_atom": 26, "magnetic_order": "none"}, "run_times": {"this_property": ["Our DFT code, r²SCAN single point with density of states (24 atoms, 80 k-points, 768-point k-mesh for the density of states): 42 s on 16 vCPUs (AMD EPYC)."]}}